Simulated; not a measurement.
{"formula": "HfPd9Ag2", "space_group": "P4/mmm", "property": "electric field gradients and quadrupole couplings", "method": {"name": "r²SCAN", "program": "our DFT code", "known_error": "In our tests on 74 crystals, 83 quadrupole couplings of various elements lay typically 10% from the measured ones, and within 25% four times in five, though small ones can be far off."}, "notes": ["The gradients are for atoms at rest. Vzz is the tensor's principal value of largest size. A coupling is the size of eQVzz/h, for the isotope's tabulated quadrupole moment Q (Stone, IAEA, INDC(NDS)-0833, 2021). A site's number counts its element's sites in the structure's order.", "Spin–orbit coupling is left out, which can move the gradients at and beside Hf. In our tests it moved some heavy elements' by next to nothing, and Bi's in Bi₂Se₃ by over half."], "caution": "Some of these results are doubtful; see the notes after them.", "values": {"sites": {"Hf": {"Vzz_1e21_V_per_m2": -2.69, "asymmetry": 0.0, "Vzz_axis": "along c", "isotope": "177Hf", "quadrupole_coupling_size_MHz": 220, "highest_NQR_line_MHz": 47.0}, "Pd1": {"Vzz_1e21_V_per_m2": -8.92, "asymmetry": 0.0, "isotope": "105Pd", "quadrupole_coupling_size_MHz": 142, "highest_NQR_line_MHz": 42.7}, "Pd2": {"Vzz_1e21_V_per_m2": 1.42, "asymmetry": 0.96, "isotope": "105Pd", "quadrupole_coupling_size_MHz": 22.6, "highest_NQR_line_MHz": 6.02}, "Pd3": {"Vzz_1e21_V_per_m2": 1.35, "asymmetry": 0.0, "isotope": "105Pd", "quadrupole_coupling_size_MHz": 21.5, "highest_NQR_line_MHz": 6.45}, "Pd4": {"Vzz_1e21_V_per_m2": -5.57, "asymmetry": 0.25, "isotope": "105Pd", "quadrupole_coupling_size_MHz": 88.9, "highest_NQR_line_MHz": 26.3}, "Ag": {"Vzz_1e21_V_per_m2": 0.62, "asymmetry": 0.0}}}, "structure": {"cell": {"a": 3.982, "c": 11.81}, "sites": [["Hf", "1a", 0, 0, 0], ["Pd", "1c", 0.5, 0.5, 0], ["Pd", "2e", 0, 0.5, 0.5], ["Pd", "2h", 0.5, 0.5, 0.3317], ["Pd", "4i", 0, 0.5, 0.164], ["Ag", "2g", 0, 0, 0.335]], "relaxed_in": "r²SCAN", "starting_structure": "a calculated one from the Alexandria database"}, "ground_state": {"method": "r²SCAN", "program": "our DFT code", "energy_above_hull_meV_per_atom": 28, "magnetic_order": "none"}, "notes_on_the_results": {"notes": ["The gradient at Pd1, Pd2, Pd3 and Pd4 is what is left of large parts that cancel. In our repeats of gradients over 0.3 × 10²¹ V/m² that passed our other checks, our DFT code's and VASP's sizes differed by over a quarter at 3 of 36 sites of Pd and 12 of 55 of Pt.", "At Pd1, Pd2, Pd3, Pd4 and Ag, a coarser mesh of k-points may change the gradient by up to a quarter, or by 0.04 × 10²¹ V/m² where it is small.", "Where the asymmetry is near 1, Vzz's sign and axis say little."]}, "run_times": {"this_property": ["Our DFT code, r²SCAN single point with electric field gradients (12 atoms, 1,014 k-points): 20 s on 16 vCPUs (Intel Xeon).", "Our DFT code, r²SCAN single point with electric field gradients (12 atoms, 486 k-points): 22 s on 4 vCPUs (Intel Xeon).", "Together these used 6.8 vCPU-minutes."]}}